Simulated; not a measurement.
{"formula": "HfSe3", "space_group": "P2_1/m", "property": "point defect", "of": {"defect": "Se vacancy", "site": ["Se", "2e", 0.6117, 0.25, 0.8307]}, "method": {"name": "DD-RSH-CAM supercell at one k-point, with the atoms held where r²SCAN+rVV10 left them after a search in PBEsol, and corrected for its size", "program": "VASP 6.6.1, with our DFT code for the band gap and the permittivities, and pydefect 0.10.1 for the correction", "known_error": "Seven anion vacancies' levels were 0.2 eV from measured ones on average."}, "notes": ["Only the nearest neighbours are listed, so longer bonds may be left out.", "The remaining notes are on the crystal's structure and ground state.", "With spin–orbit coupling a gap in r²SCAN+rVV10 is usually too narrow, so it needn't be nearer the real one than the gap without."], "caution": "The crystal's structure or ground state is in some doubt; see the notes after the results.", "values": {"host_band_gap_eV": 1.02, "stable_charges": [0], "transition_levels": []}, "structure": {"cell": {"a": 5.404, "b": 3.726, "c": 9.464, "beta": 97.66}, "sites": [["Hf", "2e", 0.214, 0.25, 0.3435], ["Se", "2e", 0.047, 0.25, 0.8259], ["Se", "2e", 0.6117, 0.25, 0.8307], ["Se", "2e", 0.7372, 0.25, 0.4469]], "relaxed_in": "r²SCAN+rVV10", "starting_structure": "a calculated one from the Materials Project"}, "ground_state": {"method": "r²SCAN+rVV10", "program": "our DFT code", "energy_above_hull_meV_per_atom": 0, "magnetic_order": "none"}, "notes_on_the_results": {"notes": ["Charges from +2 to −2 were calculated, in a supercell of 48 atoms whose images lie 10.3 Å apart. There, at one mean-value k-point, away from Γ, VASP relaxed twelve defect structures with PBEsol, and then, with r²SCAN+rVV10, the best at each charge that the defect held. A relaxation stops, often at its first step in the second functional, once it is predicted to gain under 4 meV more in the first or 8 meV in the second, and that gain is counted. One that runs out of steps may have up to 50 meV left. The size correction (after Kumagai and Oba) uses a static permittivity of 6.7 to 16.5 by axis. Of three sites it is on the one that is lowest at a charge of 0, by 0.00 and 2.62 eV in PBEsol. Its other charges were started only there, and on another site its levels may differ.", "VASP then ran DD-RSH-CAM on one of the defect's structures and on the perfect cell, with the atoms held. Those are the states that were stable in r²SCAN or might become so, and the hybrid hasn't tested any other charge. The valence-band top is the perfect cell's highest level, moved by r²SCAN's step from its k-point to the true top, and the gap of 1.0 eV is DD-RSH-CAM's by our DFT code. These values leave out spin–orbit coupling, which narrows the ground state's gap by 0.11 eV. DD-RSH-CAM's share of exact exchange falls from 100% at short range to 11% at long range, which is the inverse of the crystal's electronic permittivity, and is half way between at 0.4 Å. Where a band edge is made of d levels whose shell isn't full, DD-RSH-CAM's gap can be far too wide: by 1 to 3 eV in the monoxides from MnO to NiO (Liu et al., 2020, J. Phys.: Condens. Matter 32, 015502). In our tests it is 0.7 eV too wide in TiO₂, whose shell is empty, and in LiCoO₂, whose cobalt has no moment, it is 6.5 eV where HSE06 gives 4.2.", "The defect is neutral at every Fermi level, with no level found in the gap. No positive state was found to be stable in the gap. No negative state was found to be stable in the gap.", "Counting from the valence-band top, the study from r²SCAN+rVV10's energies, in HSE06's gap of 0.9 eV, has no level in the gap.", "At a charge of 0, one Se atom nearby moves 1.2 Å, to lie between two empty sites, and then has 2 Hf at 2.55 Å.", "The remaining notes are on the crystal's structure and ground state.", "At its size, the gap in r²SCAN+rVV10 is typically 20 to 40% too narrow, by our tests, and can be under half the real one."]}, "run_times": {"this_property": ["Our DFT code, r²SCAN DFPT permittivity and Born charges with their ground state (8 atoms, 126 k-points, 840-point k-mesh for the density and further k-points of its own for the field's response): 10 min on 16 vCPUs (Intel Xeon).", "Our DFT code, RPA@r²SCAN dielectric matrix at one q-point with its ground state (8 atoms, 4 k-points, 788 empty bands, 150 eV screening cutoff): 22 s on 16 vCPUs (Intel Xeon).", "Our DFT code, DD-RSH-CAM single point (8 atoms, 80 k-points): 66 s on 16 vCPUs (AMD EPYC).", "Our DFT code, DD-RSH-CAM's screened stand-in single point with band energies (8 atoms, 80 k-points, bands at 4 k-points): 1.9 min on 16 vCPUs (AMD EPYC).", "Our DFT code, r²SCAN single point, 2 runs (8 atoms): 7 s (48 k-points) and 14 s (210 k-points) on 4 vCPUs (AMD EPYC).", "Our DFT code, r²SCAN single point with band energies (8 atoms, 126 k-points, bands at 191 k-points): 7 s on 16 vCPUs (AMD EPYC).", "Our DFT code, r²SCAN single point with band energies, 3 runs (8 atoms): from 10 s (126 k-points, bands at 19 k-points) to 12 s (126 k-points, bands at 24 k-points) on 4 vCPUs (AMD EPYC), summing to 33 s.", "Our DFT code, HSE06 single point with band energies (8 atoms, 80 k-points, bands at 4 k-points): 2.0 min on 16 vCPUs (Intel Xeon).", "Our DFT code, r²SCAN DFPT Γ-point phonons, permittivity and Born charges with their ground state (8 atoms, 126 k-points, 840-point k-mesh for the density and further k-points of its own for the field's response): 11 min on 16 vCPUs (AMD EPYC).", "pydefect, finite-size charge corrections, 8 runs: 2 to 3 s each on 4 vCPUs (AMD EPYC), summing to 17 s.", "Its runs, timed or not, include those on the perfect crystal, and the semilocal search for the defect's structures."]}}